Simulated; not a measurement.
{"formula": "K2Te2", "space_group": "P-62m", "property": "band gap under pressure", "method": {"name": "r²SCAN+rVV10, from cells of slightly less and more volume with the shape and atoms relaxed, at 0 K", "program": "dft", "known_error": "In our tests of r²SCAN on nine mostly stiff crystals without moments, the gap's dE/d ln V was on average 1.0 eV from the measured one and its dE/dP 7 meV per GPa, though a soft crystal's error per GPa can be many times that."}, "notes": ["The slopes leave out spin–orbit coupling, which can change them.", "The remaining notes are on the crystal's structure and ground state.", "A real form can lie above another if it is made at high pressure or temperature. DFT can also misrank two forms, as r²SCAN puts rutile above anatase, and hcp Co above bcc.", "With spin–orbit coupling a gap in r²SCAN+rVV10 is usually too narrow, so it needn't be nearer the real one than the gap without."], "caution": "Some of these results are doubtful; see the notes after them.", "structure": {"cell": {"a": 9.464, "c": 6.473}, "sites": [["K", "3f", 0.3198, 0, 0], ["K", "3g", 0.6536, 0, 0.5], ["Te", "2e", 0, 0, 0.284], ["Te", "4h", "1/3", "2/3", 0.2172]], "relaxed_in": "r²SCAN+rVV10", "starting_structure": "a calculated one from the Materials Project"}, "values": {"gap_slope_with_pressure_meV_per_GPa": -98.9, "gap_slope_with_log_volume_eV": 1.57, "least_direct_gap_slope_with_log_volume_eV": 0.13, "hydrostatic_bulk_modulus_GPa": 15.8}, "ground_state": {"method": "r²SCAN+rVV10", "program": "dft", "energy_above_hull_meV_per_atom": 22, "band_gap_eV": 0.48, "band_gap_with_spin_orbit_eV": 0.26, "magnetic_order": "none"}, "notes_on_the_results": {"notes": ["With 2% less and more volume (steps of 0.02 in ln V), and the shape and atoms relaxed, the pressure changes by +0.33 and −0.30 GPa, which is a bulk modulus of 15.8 GPa. Each 1% of volume changes a by 0.33% and c by 0.34%.", "The r²SCAN+rVV10 gap changes by −32 meV when squeezed and by +31 meV when stretched, so dE/d ln V is 1.57 eV and dE/dP is −98.9 meV per GPa.", "The least direct gap changes by −3 meV when squeezed and by +2 meV when stretched, so its dE/d ln V is 0.13 eV and its dE/dP is −8.0 meV per GPa.", "A slope of under 1 eV in the volume is within the method's error, so even its sign is unsure.", "The remaining notes are on the crystal's structure and ground state.", "The crystal lies 22 meV per atom above another structure of this formula, one built by analogy with a form of RbTe, in space group Pbam.", "In r²SCAN+rVV10, a gap as narrow as this crystal's is often half the real one, or less."]}, "run_times": {"this_property": ["r²SCAN+rVV10 relaxation in a fixed cell, 7 runs (12 atoms, 96 k-points): from 10 s (1 step) to 19 s (4 steps) on 16 vCPUs (AMD EPYC), summing to 95 s.", "r²SCAN+rVV10 single point with band energies, 3 runs (12 atoms, 80 k-points, bands at 27 k-points): 12 s each on 16 vCPUs (AMD EPYC), summing to 36 s.", "Together these used 35 vCPU-minutes."]}}